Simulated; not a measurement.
{"formula": "Sr2HfIrO6", "space_group": "C2/m", "property": "phonon spectrum", "method": {"name": "harmonic phonons by finite displacements in r²SCAN", "program": "Our DFT code for the forces and phonopy 4.13 for the interpolation, with our own scripts for the force constants and sums", "known_error": "In our tests of r²SCAN, 11 of 136 crystals with a measured structure had an imaginary mode, and in 7 crystals whose lowest mode was at 20i to 73i cm⁻¹, VASP's lay within 9 cm⁻¹ of it."}, "notes": ["The force constants are from frozen waves at 6 distinct wavevectors, on a superlattice that is at least 11 Å across. The softest waves were calculated again with more k-points.", "The electrons are smeared by 0.15 eV, which weakens any anomaly that comes from the Fermi surface.", "The zone's boundary is listed only where a wave doubles the cell.", "The k-points can move a metal's low modes far: in our tests a denser mesh raised one by half in one metal, and made a large imaginary one real in another.", "The spectrum is that of this magnetic state, and weak moments that the real metal lacks could hide an instability.", "The dispersion's lines are in the reciprocal axes of the conventional cell, and run from Γ up to the wave that doubles the primitive cell. A point with * is interpolated, which is least sure for the lowest branches, and can make a real mode imaginary.", "A negative frequency is an imaginary one.", "Wavevectors q are in the reciprocal axes of the conventional cell.", "The values leave out spin–orbit coupling.", "The remaining notes are on the crystal's structure and ground state.", "Without a U, r²SCAN can turn an insulating oxide or halide with moments into a metal.", "The magnetic orders were compared without spin–orbit coupling, which is strong on Ir, and can change which is lowest.", "r²SCAN can give a metal moments that are too large, or that the real one lacks, and can choose the wrong order."], "caution": "Some of these results are doubtful; see the notes after them.", "structure": {"cell": {"a": 9.818, "b": 5.661, "c": 5.719, "beta": 125.49}, "sites": [["Sr", "4i", 0.2487, 0, 0.745], ["Hf", "2a", 0, 0, 0], ["Ir", "2d", 0, 0.5, 0.5], ["O", "4i", 0.2539, 0, 0.1982], ["O", "8j", 0.0294, 0.2536, 0.2825]], "relaxed_in": "r²SCAN", "starting_structure": "a calculated one, made by putting other elements into a structure from the Materials Project or the Crystallography Open Database and relaxing it with the learned potential PET-OMat"}, "values": {"has_imaginary_modes": true, "most_imaginary_frequency_cm-1": -45, "most_imaginary_at": "q = (1, 0, 0)", "highest_frequency_cm-1": 831, "optical_frequencies_at_gamma_cm-1": [51, 69, 115, 121, 126, 129, 134, 139, 182, 215, 215, 217, 281, 290, 319, 332, 339, 352, 358, 367, 379, 603, 604, 615, 630, 634, 831], "frequencies_at_zone_boundary_cm-1": {"q = (1, 0, 0)": [-45, 78, 86, 102, 111, 118, 128, 128, 133, 134, 185, 200, 225, 228, 265, 271, 304, 305, 329, 329, 339, 368, 399, 406, 495, 595, 597, 597, 609, 795], "q = (1, 0, 1/2)": [73, 86, 98, 100, 113, 117, 134, 143, 161, 165, 175, 182, 187, 209, 224, 248, 266, 294, 309, 317, 340, 367, 385, 432, 556, 578, 612, 655, 655, 815], "q = (0, 0, 1/2)": [75, 91, 93, 96, 106, 125, 140, 141, 160, 166, 167, 178, 187, 213, 234, 246, 276, 289, 298, 314, 349, 369, 383, 431, 572, 577, 611, 655, 656, 814], "q = (1/2, 1/2, 0)": [77, 90, 98, 101, 109, 124, 146, 146, 162, 167, 171, 182, 205, 209, 228, 276, 286, 294, 301, 308, 335, 374, 387, 415, 567, 572, 600, 654, 658, 813], "q = (1/2, 1/2, 1/2)": [83, 86, 88, 97, 97, 111, 121, 125, 136, 150, 186, 208, 211, 245, 250, 286, 294, 301, 316, 332, 350, 353, 399, 411, 559, 598, 600, 607, 626, 792]}, "dispersion_cm-1": {"(ζ, 0, 0)": {"ζ = 0": [0, 0, 0, 51, 69, 115, 121, 126, 129, 135, 139, 182, 215, 215, 217, 281, 290, 319, 332, 339, 352, 358, 367, 379, 603, 604, 615, 630, 634, 831], "ζ = 1/2*": [-22, 62, 71, 110, 113, 114, 123, 125, 131, 141, 151, 183, 209, 222, 235, 259, 300, 304, 322, 330, 362, 363, 383, 389, 574, 576, 615, 627, 661, 820], "ζ = 1": [-45, 78, 86, 102, 111, 118, 128, 128, 133, 134, 185, 200, 225, 228, 265, 271, 304, 305, 329, 329, 339, 368, 399, 406, 495, 595, 597, 597, 609, 795]}, "(0, ζ, 0)": {"ζ = 0": [0, 0, 0, 51, 69, 115, 121, 126, 129, 135, 139, 182, 215, 215, 217, 281, 290, 319, 332, 339, 352, 358, 367, 379, 603, 604, 615, 630, 634, 831], "ζ = 1/2*": [69, 75, 94, 104, 114, 118, 127, 149, 150, 156, 176, 193, 218, 222, 230, 278, 288, 291, 302, 329, 348, 367, 396, 398, 549, 576, 600, 614, 652, 806], "ζ = 1": [-45, 78, 86, 102, 111, 118, 128, 128, 133, 134, 185, 200, 225, 228, 265, 271, 304, 305, 329, 329, 339, 368, 399, 406, 495, 595, 597, 597, 609, 795]}, "(0, 0, ζ)": {"ζ = 0": [0, 0, 0, 51, 69, 115, 121, 126, 129, 135, 139, 182, 215, 215, 217, 281, 290, 319, 332, 339, 352, 358, 367, 379, 603, 604, 615, 630, 634, 831], "ζ = 1/4*": [53, 58, 94, 106, 109, 110, 124, 127, 129, 129, 137, 185, 210, 213, 224, 270, 288, 301, 317, 324, 349, 364, 377, 407, 587, 589, 618, 641, 648, 819], "ζ = 1/2": [75, 91, 93, 96, 106, 125, 140, 141, 160, 166, 167, 178, 187, 213, 234, 246, 276, 289, 298, 314, 349, 369, 383, 431, 572, 577, 611, 655, 656, 814]}}, "density_of_states": {"bin_width_cm-1": 50, "percent_of_modes": [1, 11, 18, 11, 8, 10, 11, 7, 3, 0, 1, 6, 8, 1, 0, 0, 3], "percent_imaginary": 0.1}, "mean_frequency_cm-1": null, "zero_point_energy_meV_per_atom": null, "vibrational_entropy_J_per_K_mol_atoms": null, "isochoric_heat_capacity_J_per_K_mol_atoms": null}, "ground_state": {"method": "r²SCAN", "program": "our DFT code", "energy_above_hull_meV_per_atom": 5, "magnetic_order": "ferromagnetic"}, "notes_on_the_results": {"notes": ["There are imaginary modes at 1 of the 6 wavevectors that were calculated. The lowest calculated mode is 45i cm⁻¹ at the zone-boundary point q = (1, 0, 0). It has 63% of its kinetic energy on O and 37% on Sr. O moves furthest. So in r²SCAN the crystal would distort at 0 K, but that functional can invent such a mode in a magnetic metal. In our test it gave a stable ferromagnet (hcp Co) a mode of about 250i cm⁻¹ in two codes, where PBEsol has a real one at 266 cm⁻¹.", "The sums over the modes don't count as values, since they need every mode to be real. With every imaginary mode taken as a real one of the same size, the sums over the zone give a mean frequency of 299 cm⁻¹, a zero-point energy of 55.7 meV per atom, and at 298 K an entropy of 24.0 and a heat capacity of 20.4 J/(K·mol of atoms). The lowest gap in the spectrum runs from 432 to 495 cm⁻¹.", "It's calculated as a metal, without LO–TO splitting, so if the real crystal has a gap, the top of each band of modes may be too low.", "The forces are those of its calculated ferromagnetic order at 0 K.", "The remaining notes are on the crystal's structure and ground state.", "Spin–orbit coupling takes the ground state's largest spin moment from 0.46 to 0.24 μB."]}, "run_times": {"this_property": ["Our DFT code, r²SCAN single point, 97 runs (spin-polarised): from 22 s (10 atoms, 8×8×8 k-mesh) to 4.0 min (20 atoms, 720 k-points) on 16 vCPUs, summing to 2.1 h.", "phonopy, phonon spectrum and thermal properties from given force constants (10 atoms): 2 s on 4 vCPUs (AMD EPYC).", "phonopy, phonon density of states from given force constants (10 atoms): 1 s on 4 vCPUs (AMD EPYC).", "phonopy, phonon dispersion from given force constants (10 atoms): 1 s on 4 vCPUs (AMD EPYC).", "Together these used 33 vCPU-hours."]}}